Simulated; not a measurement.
{"formula": "LaFeSi", "space_group": "P4/nmm", "property": "Raman spectrum", "method": {"name": "harmonic modes at Γ, from force constants by displacements in r²SCAN", "program": "The DFT code, with our own scripts for the modes and their symmetries", "known_error": "In our tests on 8 metals, half of 23 measured Raman lines were met within 2.1%, but three were 13 to 15% off."}, "notes": ["Only a few kinds of bond are examined in naming a mode's motion, so it may also stretch others.", "The lines' areas aren't calculated.", "The magnetic order has less symmetry than the atoms, and the modes are averaged over its domains, so any splitting that it causes is left out.", "Scattering by magnons is left out.", "The k-points can move a metal's low modes far: in our tests a denser mesh raised one by half in one metal, and made a large imaginary one real in another.", "The remaining notes are on the crystal's structure and ground state.", "r²SCAN puts the magnetic metals Cr, Fe and Co too low in energy beside many of their compounds, so one that has been made can seem unstable, most of all where that element is among its competing phases.", "r²SCAN can give a metal moments that are too large, or that the real one lacks, and can choose the wrong order."], "caution": "Some of these results are doubtful; see the notes after them.", "structure": {"origin_choice": 2, "cell": {"a": 4.194, "c": 7.048}, "sites": [["La", "2c", 0.25, 0.25, 0.3192], ["Fe", "2a", 0.75, 0.25, 0], ["Si", "2c", 0.25, 0.25, 0.8272]], "relaxed_in": "r²SCAN", "starting_structure": "a calculated one from the Materials Project"}, "values": {"lines_allowed_by_symmetry": 6, "strongest_line_cm-1": null, "strongest_line_percent_of_area": null, "strongest_line_efficiency_1e-9_per_cm_per_sr": null, "total_efficiency_1e-9_per_cm_per_sr": null, "lines": [{"frequency_cm-1": 95, "symmetry": "Eg", "kinetic_energy_and_motion": "La 96%"}, {"frequency_cm-1": 101, "symmetry": "A1g", "kinetic_energy_and_motion": "La 99%"}, {"frequency_cm-1": 148, "symmetry": "Eg", "kinetic_energy_and_motion": "Fe 80%, Si 18%"}, {"frequency_cm-1": 190, "symmetry": "B1g", "kinetic_energy_and_motion": "Fe 100%"}, {"frequency_cm-1": 228, "symmetry": "A1g", "kinetic_energy_and_motion": "Si 99%; stretches Fe–Si"}, {"frequency_cm-1": 323, "symmetry": "Eg", "kinetic_energy_and_motion": "Si 79%, Fe 19%; stretches Fe–Si"}], "optical_modes_by_where_symmetry_allows_them": {"Raman": "2A1g + B1g + 3Eg", "infrared": "2A2u + 2Eu"}}, "ground_state": {"method": "r²SCAN", "program": "dft", "energy_above_hull_meV_per_atom": 62, "magnetic_order": "antiferromagnetic"}, "notes_on_the_results": {"notes": ["This crystal's measured lines, matched by symmetry and order, are from Layek et al. (arXiv:2307.12610; at 300 K).", "In r²SCAN the crystal has no gap, so any laser would be in resonance.", "A separate calculation of its harmonic spectrum, by frozen waves, found no imaginary mode at its own wavevectors.", "The remaining notes are on the crystal's structure and ground state.", "In its magnetic order, a distortion strains the crystal by up to 0.8%, which is averaged out in the structure that is given."]}, "run_times": {"this_property": ["r²SCAN finite-difference Γ-point phonons with their ground state (12 atoms, 360 k-points, spin-polarised): 17 min on 16 vCPUs (AMD EPYC)."]}}